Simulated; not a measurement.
{"formula": "Dy2O3", "space_group": "R-3c", "property": "Bader charges", "method": {"name": "r²SCAN, with Bader's analysis of the density", "program": "our DFT code", "known_error": "In our tests on ten compounds of lanthanides with 4f in the core, our DFT code's charge on the lanthanide was 0.03 to 0.08 e higher than VASP's, and no other element's differed by more."}, "notes": ["A Bader charge is not an oxidation state: in a salt it's usually smaller, and in an alloy it also counts how the atoms share the space.", "Our own script averages the atoms' charges, and gives any maximum of the density on a bond between two like atoms of a non-metal or metalloid to those atoms.", "The remaining notes are on the crystal's structure and ground state.", "Dy is calculated as trivalent, with its 4f electrons held in the core, so their moment and levels are left out. Its PAW file is pslibrary's, regenerated with an added f projector that was set by agreement with VASP.", "The gap in r²SCAN is usually too narrow, but the 4f levels that are left out, above all Pr's and Tb's, can really lie inside a wide gap, and make the real one narrower still."], "caution": "The crystal's structure or ground state is in some doubt; see the notes after the results.", "structure": {"cell": {"a": 5.78, "c": 15.031}, "sites": [["Dy", "12c", 0, 0, 0.1415], ["O", "18e", 0.2919, 0, 0.25]], "relaxed_in": "r²SCAN", "starting_structure": "a calculated one from the Open Quantum Materials Database"}, "values": {"mean_charges_e": {"Dy": 2.16, "O": -1.44}, "mean_basin_volumes_Å3": {"Dy": 13.9, "O": 14.9}}, "ground_state": {"method": "r²SCAN", "program": "our DFT code", "energy_above_hull_meV_per_atom": 50, "magnetic_order_without_4f_moments": "none"}, "notes_on_the_results": {"notes": ["The remaining notes are on the crystal's structure and ground state.", "The crystal lies 50 meV per atom above another structure of this formula, one from the Materials Project in space group Ia-3."]}, "run_times": {"this_property": ["Our DFT code, r²SCAN single point with Bader charges (10 atoms, 320 k-points): 14 s on 4 vCPUs (AMD EPYC)."]}}